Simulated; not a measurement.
{"formula": "La2Ni4Sb3As", "space_group": "P-4m2", "property": "optical response and colour of a metal", "method": {"name": "r²SCAN", "program": "dft", "known_error": "In our tests on 21 metals, its reflectance near 633 nm missed the measured one by 4 percentage points in the median, but by 19 to 28 in copper, TiN and AuAl₂, and in an earlier test by 38 in VN."}, "notes": ["The spectrum is that of independent particles, without local fields or spin–orbit coupling. The free electrons' damping isn't calculated, but taken as 0.1 eV. The transitions between bands are smeared by 0.1 eV, and their lifetimes, which would smooth peaks and dips, are left out.", "A reflectance is a flat surface's at normal incidence, and the colour is that of its mirror reflection in daylight. They and ε are means over polarisations. The film is free-standing and has that mean ε, and the sunlight is AM1.5G. The sphere is far smaller than the wavelength, and a value for a range is a mean over photon energy. The dip is the lowest clear local minimum from 390 to 750 nm, and its place is only rough.", "r²SCAN misplaces the f levels of La, so the transitions from or to them are unreliable.", "The lowest plasmon is taken as the first energy at which ε₁ rises through zero with an ε₂ under 2, or under 5 if that zero is sharp. The strongest peak of energy loss can lie far higher. Over 8 eV ε₁ often grazes zero, so the plasmon can be many eV wide, and another zero could have counted. Its energy hasn't been tested against measurement."], "structure": {"cell": {"a": 4.451, "c": 9.843}, "sites": [["La", "2g", 0, 0.5, 0.249], ["Ni", "1a", 0, 0, 0], ["Ni", "1b", 0.5, 0.5, 0], ["Ni", "2g", 0, 0.5, 0.6119], ["Sb", "1c", 0.5, 0.5, 0.5], ["Sb", "2g", 0, 0.5, 0.8713], ["As", "1d", 0, 0, 0.5]], "relaxed_in": "r²SCAN", "starting_structure": "a calculated one from the Alexandria database"}, "values": {"unscreened_plasma_energy_of_free_electrons_eV": 3.56, "least_unscreened_plasma_energy_over_polarisations_eV": 2.6, "polarisation_of_plasmon_and_onset": "across c", "lowest_plasmon_eV": 15.18, "interband_onset_eV": null, "reflectance_percent": {"450 nm": 41, "550 nm": 49, "633 nm": 49, "650 nm": 49}, "permittivity_at_633_nm": {"ε1": 2.2, "ε2": 17}, "dip_in_reflectance": {"wavelength_nm": 400, "reflectance_percent": 39}, "interband_ε2": {"0.5 eV": 63, "0.75 eV": 44, "1 eV": 26, "1.25 eV": 19, "1.5 eV": 16, "2 eV": 17, "3 eV": 10, "5 eV": 8.0}, "colour_CIELAB": {"L*": 75, "a*": -2, "b*": 7, "C*": 7}, "sunlight_absorbed_by_an_opaque_piece_percent": 47, "daylight_through_a_10_nm_film_percent": 29, "width_of_hyperbolic_range_eV": 0.0, "absorption_of_a_small_sphere_in_water_um2_per_um3": {"400 to 700 nm": 17, "700 to 1350 nm": 7.3}, "mean_interband_ε2_from_800_to_2500_nm": 31}, "ground_state": {"method": "r²SCAN", "program": "dft", "energy_above_hull_meV_per_atom": 18, "magnetic_order": "none"}, "notes_on_the_results": {"notes": ["The free electrons' plasma energy is 3.56 eV (4.0 across c and 2.6 along c). The plasmon is given for light polarised across c, where the crystal conducts best. That polarisation's ε₁ first rises through zero at 1.46 eV, but with an ε₂ of 19 that is too damped to count as a plasmon. The lowest zero that is sharp, or has little loss, is the plasmon at 15.18 eV.", "Up to 8 eV, the mean ε₂ of the transitions between bands has local peaks of 13 at 3.8 eV and 11 at 5.4 eV. For light polarised across c, the ε₂ of the transitions between bands is already over 1 at 0.3 eV, the lowest energy that is looked at, so no onset is given. A clear window, in which it stays under 1 just above the plasmon, is looked for only where the plasmon lies under 5 eV.", "At 633 nm, depending on the polarisation, it reflects 51% across c and 44% along c, a contrast of 7 points.", "The absorption of a small sphere of it in water has no strong, clear peak between 0.5 and 5 eV, but rises to 50 μm² per μm³ by 5 eV. The sphere's plasmon needs ε₁ near −3.5 and a small ε₂.", "From 2.09 eV to 2.62 eV, ε₁ is negative for one polarisation and positive for another, and that is the widest of several such stretches. But to count as hyperbolic it has to be larger in size than ε₂ in both, and no such range is 0.05 eV wide. Within that stretch it comes nearest at 2.36 eV, where ε is −1.4 + 14i across c and 4.0 + 13i along c."]}, "run_times": {"this_property": ["r²SCAN single point with independent-particle optics (10 atoms, 294 k-points, 147-point k-mesh for the optics, 179 bands, k·p interpolation between the k-points): 2.3 min on 4 vCPUs (AMD EPYC)."]}}